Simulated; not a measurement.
{"formula": "HfTi3Nb2", "space_group": "C2/m", "property": "electric field gradients and quadrupole couplings", "method": {"name": "r²SCAN", "program": "dft", "known_error": "In our tests on 74 crystals, none a known magnet or with a U, 83 quadrupole couplings lay typically 10% from the measured ones, but small ones can be far off, and in four salts with nearly degenerate d orbitals Fe's Mössbauer splittings were mostly 1.6 to 3 times too large."}, "notes": ["The gradients are for atoms at rest. Vzz is the tensor's principal value of largest size. A coupling is the size of eQVzz/h, for the isotope's tabulated quadrupole moment Q (Stone, IAEA, INDC(NDS)-0833, 2021). A site's number counts its element's sites in the structure's order.", "Spin–orbit coupling is left out, which can move the gradients at and beside Hf. In our tests it moved some heavy elements' by next to nothing, and Bi's in Bi₂Se₃ by over half.", "The gradients are those of the magnetic state, whose order, uneven filling of the orbitals or slight distortion can give a site a gradient or an asymmetry that the structure's symmetry forbids. Where it makes a site's atoms differ, the largest is given. An NQR line leaves out the hyperfine field of that order, which would split it.", "The remaining notes are on the crystal's structure and ground state.", "r²SCAN can give a metal moments that are too large, or that the real one lacks, and can choose the wrong order."], "caution": "Some of these results are doubtful; see the notes after them.", "structure": {"cell": {"a": 10.056, "b": 4.749, "c": 9.286, "beta": 93.41}, "sites": [["Hf", "4i", 0.0874, 0, 0.3735], ["Ti", "4i", 0.0859, 0, 0.887], ["Ti", "4i", 0.254, 0, 0.1214], ["Ti", "4i", 0.4054, 0, 0.3804], ["Nb", "4i", 0.2431, 0, 0.6484], ["Nb", "4i", 0.4195, 0, 0.8777]], "relaxed_in": "r²SCAN", "starting_structure": "a calculated one from the Alexandria database"}, "values": {"sites": {"Hf": {"Vzz_1e21_V_per_m2": -8.26, "asymmetry": 0.87, "isotope": "177Hf", "quadrupole_coupling_size_MHz": 673, "highest_NQR_line_MHz": 132}, "Ti1": {"Vzz_1e21_V_per_m2": 1.79, "asymmetry": 0.15, "isotope": "49Ti", "quadrupole_coupling_size_MHz": 10.7, "highest_NQR_line_MHz": 2.28}, "Ti2": {"Vzz_1e21_V_per_m2": 1.75, "asymmetry": 0.22, "isotope": "49Ti", "quadrupole_coupling_size_MHz": 10.5, "highest_NQR_line_MHz": 2.23}, "Ti3": {"Vzz_1e21_V_per_m2": 1.24, "asymmetry": 0.13, "isotope": "49Ti", "quadrupole_coupling_size_MHz": 7.42, "highest_NQR_line_MHz": 1.59}, "Nb1": {"Vzz_1e21_V_per_m2": 4.49, "asymmetry": 0.53, "Vzz_axis": "towards a neighbouring Nb", "isotope": "93Nb", "quadrupole_coupling_size_MHz": 34.8, "highest_NQR_line_MHz": 5.66}, "Nb2": {"Vzz_1e21_V_per_m2": 7.1, "asymmetry": 0.1, "Vzz_axis": "towards a neighbouring Nb", "isotope": "93Nb", "quadrupole_coupling_size_MHz": 55.0, "highest_NQR_line_MHz": 9.15}}}, "ground_state": {"method": "r²SCAN", "program": "dft", "energy_above_hull_meV_per_atom": 89, "magnetic_order": "antiferromagnetic"}, "notes_on_the_results": {"notes": ["By Löwdin's projections, Nb1's d orbitals hold 4.62 electrons, and dxy + dx²−y² − (dxz + dyz)/2 − dz² is −0.06, with z along the axis of Vzz; Nb2's d orbitals hold 4.54 electrons, and dxy + dx²−y² − (dxz + dyz)/2 − dz² is −0.10, with z along the axis of Vzz. These counts move charge from anions to cations, so they compare only between sites with like neighbours, and to about 0.03 electron. A positive imbalance makes Vzz more positive, but uneven p orbitals, which aren't counted, often outweigh it.", "At Hf, Ti1, Ti2 and Ti3, a coarser mesh of k-points may change the gradient by up to a quarter, or by 0.04 × 10²¹ V/m² where it is small.", "Where the asymmetry is near 1, Vzz's sign and axis say little."]}, "run_times": {"this_property": ["r²SCAN single point with electric field gradients, 2 runs (24 atoms, spin-polarised): 90 s (288 k-points) and 4.4 min (480 k-points) on 16 vCPUs.", "r²SCAN single point (24 atoms, 242 k-points, spin-polarised): 2.5 min on 16 vCPUs (Intel Xeon).", "Together these used 2.2 vCPU-hours."]}}